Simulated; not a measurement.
{"material": "amorphous In₇₉Ga₂₁ oxide", "family": "amorphous oxide semiconductors", "design": {"base": "In", "second": "Ga", "second_percent": 21, "third": null, "third_percent": 0, "fourth": null, "fourth_percent": 0}, "nominal_atomic_percent": {"Ga": 8.4, "In": 31.6, "O": 60.0}, "method": "One cell of this glass, which learned potentials quenched from the melt and DFT then relaxed. One cell's values scatter about the glass's. Springs kept the hot anions from pairing. So fast a quench leaves more disorder than a real glass has, and the composition may really crystallise or unmix. VASP then calculated the cells in r²SCAN+rVV10 at one k-point, without spin. A cell counts as relaxed if no force is over 0.15 eV/Å. A learned potential proposes how the ions follow a strain or a field, and directions in which it slides are pinned. That can leave one cell's modulus a fifth too high. The moduli are Voigt's averages, an upper bound. Neighbours are counted within 1.32 times the cation's usual distance to its three nearest anions, and their means are over the cations. The mean bond length averages each kind of bond's median. The formation energy is from the elements' crystals and molecules, whose runs had their own cutoff and k-meshes, with no correction. The electrons' responses are plain r²SCAN's. ε∞ is from our DFT code, by perturbation theory on a 3×3×3 mesh, with the cells as VASP had relaxed them. The ions' part of κ is VASP's, with Born charges from a finite field at one k-point. The spectrum is VASP's, of independent electrons on a 3×3×3 mesh, with the empty bands raised by HSE06's shift. Tauc's line is fitted where α is 30,000 to 200,000 per cm, and no gap is given where it ends well below the cells' lowest transitions. The index is at 633 nm, from our DFT code's ε∞, with that spectrum's dispersion.", "check_against_measurements": {"summary": "Against measurements on dense films and bulk glasses of oxides and oxynitrides, this method's mean error, and its root-mean-square error in a change, were: density 1% low and 5% (45 cases); Young's modulus 18% low and 21% (29 cases); index 1% high and 3% (34 cases); dielectric constant κ 3% low and 37% (76 cases); Tauc gap 13% low and 23% (31 cases, and 1 with no value). Over amorphous materials of all sorts, they were 1% high and 2% for 50 bond lengths, and 1% high and 13% for 53 coordination numbers. No formation energy or thermal conductivity was compared. Those cases had ε∞ from VASP's finite field at one k-point, so the index and κ with our DFT code's ε∞ haven't been compared with measurements.", "properties": {"density": {"bar": "met", "least_change_taken_as_resolved": "12%"}, "Young's modulus": {"bar": "missed, with an error in a change of 21% (23% among films), against a bar of 11% and 64% for predicting no change", "least_change_taken_as_resolved": "26%"}, "refractive index": {"bar": "missed, with an error in a change of 4.1% among films, against a bar of 3.5% and 19% for predicting no change", "least_change_taken_as_resolved": "7%"}, "dielectric constant κ": {"bar": "missed, with an error in a change of 37% (45% among films), against a bar of 15% and 90% for predicting no change", "least_change_taken_as_resolved": "57%"}, "mean bond length": {"bar": "missed, with an error in a change of 2.7% among films, against a bar of 2% and 22% for predicting no change", "least_change_taken_as_resolved": "4%"}, "mean coordination number": {"bar": "missed, with an error in a change of 13% (15% among films), against a bar of 10% and 69% for predicting no change", "least_change_taken_as_resolved": "17%"}}}, "atoms_in_the_cell": {"Ga": 9, "In": 31, "O": 60}, "density_g_per_cm3": 6.598, "youngs_modulus_gpa": 107.259, "mean_coordination": 5.45, "mean_bond_length_angstrom": 2.117, "formation_energy_ev_per_atom": -1.833, "static_dielectric_constant": 14.503, "refractive_index": 2.153, "bulk_modulus_gpa": 112.102, "shear_modulus_gpa": 40.006, "electronic_dielectric_constant": 4.356, "hse06_gap_between_levels_at_gamma_ev": 2.127, "failures": [], "structure_from_the_learned_potential": {"cubic_cell_side_angstrom": 10.927, "positions_angstrom": {"Ga": [[9.461, 0.284, 10.167], [6.551, 9.691, 7.96], [9.532, 2.199, 4.402], [3.493, 4.063, 7.349], [8.688, 1.383, 1.744], [5.37, 6.519, 8.179], [10.134, 7.485, 6.27], [6.293, 0.796, 0.02], [1.625, 10.478, 10.657]], "In": [[1.976, 1.169, 5.613], [8.044, 5.185, 6.589], [2.141, 6.766, 5.431], [4.607, 9.039, 10.497], [7.569, 6.055, 10.864], [4.737, 1.409, 8.18], [2.584, 2.948, 0.035], [0.494, 6.668, 2.809], [4.506, 9.8, 5.709], [9.885, 8.279, 9.342], [1.008, 1.131, 2.717], [2.568, 6.473, 10.121], [10.695, 5.362, 8.787], [10.397, 3.819, 0.814], [8.305, 3.015, 8.937], [6.572, 2.103, 5.73], [1.854, 9.608, 7.607], [4.433, 0.655, 2.555], [8.609, 4.983, 3.5], [9.456, 10.733, 6.923], [5.95, 3.246, 2.573], [2.36, 9.097, 2.83], [5.213, 5.45, 4.853], [0.356, 4.128, 5.897], [5.299, 3.956, 10.442], [0.595, 2.167, 8.509], [4.565, 6.51, 1.918], [2.53, 3.814, 3.45], [7.313, 8.139, 4.672], [10.205, 9.481, 3.741], [7.393, 8.976, 1.199]], "O": [[6.004, 7.534, 0.645], [8.644, 6.527, 5.013], [0.872, 3.903, 10.037], [8.248, 8.948, 3.018], [1.885, 3.048, 6.977], [7.323, 3.398, 7.214], [3.314, 0.18, 6.907], [10.893, 8.729, 7.555], [9.154, 6.607, 7.781], [9.83, 1.81, 0.331], [6.134, 6.084, 6.585], [5.481, 10.327, 1.111], [9.089, 3.006, 2.717], [2.632, 9.394, 9.547], [1.297, 3.051, 1.781], [3.305, 7.798, 0.694], [1.218, 10.478, 4.183], [3.534, 4.993, 0.344], [5.526, 8.257, 8.746], [0.29, 7.68, 4.717], [0.568, 6.867, 9.925], [10.17, 3.65, 7.758], [5.484, 10.763, 9.46], [9.864, 5.572, 1.941], [3.003, 8.416, 6.327], [0.447, 2.295, 4.626], [8.345, 9.735, 8.47], [3.332, 5.032, 5.662], [2.683, 7.059, 3.271], [10.806, 10.002, 10.26], [6.486, 2.282, 9.757], [9.457, 1.267, 8.635], [4.112, 9.871, 3.695], [4.691, 2.839, 6.598], [4.344, 4.635, 3.028], [0.408, 8.609, 2.128], [1.784, 1.247, 9.944], [6.226, 8.837, 6.238], [6.334, 5.401, 9.314], [3.806, 3.099, 9.118], [8.035, 10.781, 0.298], [8.662, 7.772, 10.894], [6.823, 4.177, 4.314], [0.595, 0.446, 7.117], [9.028, 4.569, 10.209], [6.444, 4.775, 1.185], [6.075, 0.35, 6.926], [9.162, 9.122, 5.589], [0.631, 6.014, 6.803], [4.397, 2.273, 1.034], [2.265, 10.802, 1.452], [9.864, 0.56, 2.939], [3.613, 5.824, 8.336], [1.045, 5.054, 4.085], [5.711, 1.623, 3.907], [6.946, 1.757, 1.506], [9.339, 3.972, 5.195], [5.781, 7.044, 3.646], [8.548, 1.159, 5.515], [2.884, 1.777, 3.733]]}}, "structure_relaxed_by_dft": {"cubic_cell_side_angstrom": 10.901, "positions_angstrom": {"Ga": [[9.419, 0.252, 10.117], [6.536, 9.683, 7.962], [9.51, 2.174, 4.373], [3.464, 4.063, 7.329], [8.682, 1.352, 1.718], [5.354, 6.516, 8.145], [10.103, 7.462, 6.262], [6.242, 0.831, 0.031], [1.641, 10.438, 10.626]], "In": [[1.971, 1.159, 5.603], [8.025, 5.165, 6.594], [2.127, 6.771, 5.424], [4.615, 9.029, 10.503], [7.566, 6.054, 10.843], [4.718, 1.426, 8.16], [2.577, 2.948, 0.023], [0.492, 6.649, 2.783], [4.51, 9.788, 5.708], [9.863, 8.247, 9.323], [1.009, 1.117, 2.697], [2.571, 6.555, 10.102], [10.67, 5.338, 8.784], [10.356, 3.786, 0.83], [8.262, 3.009, 8.913], [6.551, 2.101, 5.697], [1.851, 9.583, 7.601], [4.396, 0.647, 2.559], [8.594, 4.971, 3.496], [9.423, 10.715, 6.903], [5.937, 3.24, 2.552], [2.393, 9.038, 2.784], [5.185, 5.414, 4.838], [0.337, 4.115, 5.885], [5.281, 3.973, 10.398], [0.576, 2.149, 8.499], [4.575, 6.461, 1.899], [2.5, 3.812, 3.462], [7.3, 8.107, 4.677], [10.199, 9.45, 3.744], [7.371, 8.966, 1.222]], "O": [[5.984, 7.531, 0.633], [8.642, 6.501, 5.027], [0.851, 3.864, 10.01], [8.246, 8.912, 3.026], [1.859, 3.034, 6.969], [7.275, 3.385, 7.192], [3.31, 0.181, 6.911], [10.878, 8.697, 7.542], [9.116, 6.599, 7.8], [9.885, 1.755, 0.335], [6.118, 6.076, 6.547], [5.483, 10.324, 1.141], [9.094, 3.007, 2.679], [2.626, 9.283, 9.538], [1.304, 3.039, 1.769], [3.294, 7.834, 0.771], [1.233, 10.443, 4.165], [3.518, 5.033, 0.328], [5.515, 8.243, 8.745], [0.284, 7.665, 4.698], [0.558, 6.845, 9.928], [10.115, 3.651, 7.735], [5.446, 10.743, 9.45], [9.818, 5.575, 1.915], [3.011, 8.401, 6.324], [0.455, 2.286, 4.606], [8.337, 9.742, 8.499], [3.291, 5.019, 5.636], [2.683, 6.998, 3.279], [10.794, 9.967, 10.225], [6.432, 2.283, 9.69], [9.423, 1.277, 8.605], [4.111, 9.831, 3.696], [4.664, 2.839, 6.55], [4.326, 4.59, 3.018], [0.423, 8.595, 2.109], [1.843, 1.218, 9.877], [6.22, 8.814, 6.243], [6.342, 5.398, 9.276], [3.785, 3.126, 9.083], [8.012, 10.771, 0.33], [8.636, 7.779, 10.88], [6.806, 4.145, 4.303], [0.585, 0.438, 7.098], [8.995, 4.542, 10.206], [6.394, 4.811, 1.183], [6.072, 0.364, 6.921], [9.126, 9.099, 5.591], [0.623, 6.0, 6.798], [4.404, 2.251, 0.988], [2.298, 10.784, 1.445], [9.835, 0.551, 2.958], [3.592, 5.835, 8.314], [0.983, 5.026, 4.056], [5.753, 1.574, 3.854], [6.979, 1.864, 1.422], [9.299, 3.939, 5.18], [5.802, 6.993, 3.619], [8.517, 1.151, 5.505], [2.89, 1.776, 3.73]]}}, "run_times": ["melt and quench on the learned potential PET-MAD-S 1.6, 4 runs (100 atoms): 2,100 to 4,160 s each on 16 vCPUs (AMD EPYC, Intel Xeon).", "r²SCAN response to a field in our DFT code, 4 runs (100 atoms): 27 to 30 s each on one H100."]}